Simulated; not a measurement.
{"formula": "SrZr4(AsO4)6", "space_group": "R-3", "property": "lattice thermal conductivity", "of": {"temperature_K": 300}, "method": {"name": "the phonons' Boltzmann equation with three-phonon, four-phonon and isotope scattering, and wave-like tunnelling between branches, on forces from r²SCAN", "program": "The DFT code, and phono3py 4.13, with our own scripts for the force constants, the four-phonon rates and the isotopes' scattering", "known_error": "In our test of r²SCAN near 300 K on 7 crystals with such strongly damped phonons, it was typically a factor of 1.4 from the measured value, and mostly too low. Our first tests had four-phonon rates from the quartic constants alone. With this record's method, on r²SCAN's or r²SCAN+rVV10's forces from the DFT code, 68 crystals' conductivities near 300 K lay a median of 12% above their measured values, and missed them by a factor of 1.3 on average. Most of those have no molecular ion."}, "notes": ["The crystal is taken as perfectly ordered, and any mixing of its elements on one kind of site, as in a solid solution, would usually lower the conductivity, and greatly if their masses differ widely.", "The conductivity is a mean over directions, for the perfect lattice as it is at 0 K, whether or not that survives to this temperature.", "The force constants were fitted to the forces in 48 randomly displaced supercells, with Born charges found by perturbation theory with r²SCAN.", "The strongest bonds set the cubic forces' share, which says little of a loosely held atom.", "The carriers' medians are weighted by the heat that each mode carries, and that of the free path needn't be the product of the other two. These medians follow whichever modes still carry the heat, so more scattering can raise them.", "Branches are counted from the lowest at each wavevector.", "The phonons' mesh has 225 wavevectors, and a listed mode's share of the heat is that of all its equivalent wavevectors together. The modes nearest Γ also stand for the longer waves that the mesh misses, so their shares, and those of the lowest frequencies, depend on the mesh. The four-phonon rates are sampled at random, so the lifetime and share of a mode that is scattered mostly that way can be far off.", "Tunnelling between branches is in the conductivity, and is left out of the shares of the heat and of the medians.", "The grains' walls are taken to scatter every phonon.", "An element's sites are numbered in the order in which the structure lists them.", "Wavevectors q are in the reciprocal axes of the conventional cell.", "The remaining notes are on the crystal's structure and ground state.", "The gap in r²SCAN is typically 20 to 30% too narrow, by our tests."], "caution": "Some of these results are doubtful; see the notes after them.", "structure": {"cell": {"a": 8.992, "c": 24.056}, "sites": [["Sr", "3a", 0, 0, 0], ["Zr", "6c", 0, 0, 0.1469], ["Zr", "6c", 0, 0, 0.3561], ["As", "18f", 0.0073, 0.287, 0.7477], ["O", "18f", 0.0131, 0.1811, 0.0862], ["O", "18f", 0.0019, 0.8111, 0.192], ["O", "18f", 0.0727, 0.2191, 0.4016], ["O", "18f", 0.0805, 0.216, 0.696]], "relaxed_in": "r²SCAN", "starting_structure": "a calculated one from the Materials Project"}, "values": {"conductivity_W_per_m_K": 1.0, "conductivity_by_axis_W_per_m_K": {"a": 1.0, "b": 1.0, "c": 1.1}, "isotopically_pure_conductivity_W_per_m_K": 1.0, "conductivity_in_100_nm_grains_W_per_m_K": 1.0, "frequency_below_which_heat_is_carried_in_100_nm_grains_cm-1": {"50%": 84, "90%": 277}, "percent_of_heat_by_the_lowest_three_branches_in_100_nm_grains": 31, "lattice_thermal_diffusivity_mm2_per_s": 0.56, "isochoric_heat_capacity_MJ_per_m3_K": 1.88, "heat_carriers": {"median_free_path_nm": 1.8, "median_speed_km_per_s": 1.6, "median_lifetime_ps": 1.1, "percent_of_heat_capacity_that_carries_half_the_heat": 3.8}, "frequency_below_which_heat_is_carried_cm-1": {"50%": 74, "90%": 263}, "percent_of_heat_by_frequency_cm-1": {"0 to 50": 37, "50 to 100": 22, "100 to 150": 16, "150 to 200": 6, "200 to 250": 7, "250 to 300": 3, "300 to 350": 2, "350 to 400": 2, "over 400": 4}, "percent_of_heat_by_branch": {"1": 11, "2": 15, "3": 9, "4": 7, "5": 4, "6": 2, "7 to 105": 52}, "modes_that_carry_the_most_heat": [{"branch": 2, "at": "q = (1/5, 0, 0)", "equivalent_wavevectors": 6, "frequency_cm-1": 28, "speed_km_per_s": 2.9, "lifetime_ps": 7.0, "percent_of_heat": 4.8}, {"branch": 2, "at": "q = (0, 1/5, 1/3)", "equivalent_wavevectors": 6, "frequency_cm-1": 26, "speed_km_per_s": 2.4, "lifetime_ps": 8.3, "percent_of_heat": 3.1}, {"branch": 2, "at": "q = (0, 0, 1/3)", "equivalent_wavevectors": 2, "frequency_cm-1": 16, "speed_km_per_s": 3.4, "lifetime_ps": 17, "percent_of_heat": 2.6}, {"branch": 1, "at": "q = (0, 0, 1/3)", "equivalent_wavevectors": 2, "frequency_cm-1": 16, "speed_km_per_s": 3.4, "lifetime_ps": 17, "percent_of_heat": 2.6}, {"branch": 1, "at": "q = (1/5, 0, 0)", "equivalent_wavevectors": 6, "frequency_cm-1": 24, "speed_km_per_s": 2.4, "lifetime_ps": 5.3, "percent_of_heat": 2.6}, {"branch": 1, "at": "q = (1/5, 0, 1/3)", "equivalent_wavevectors": 6, "frequency_cm-1": 26, "speed_km_per_s": 2.8, "lifetime_ps": 4.1, "percent_of_heat": 2.1}, {"branch": 3, "at": "q = (0, 0, 1/3)", "equivalent_wavevectors": 2, "frequency_cm-1": 26, "speed_km_per_s": 5.5, "lifetime_ps": 5.1, "percent_of_heat": 2.1}, {"branch": 3, "at": "q = (1/5, 0, 0)", "equivalent_wavevectors": 6, "frequency_cm-1": 36, "speed_km_per_s": 3.2, "lifetime_ps": 2.2, "percent_of_heat": 1.9}], "heat_capacity_weighted_anharmonic_linewidth_percent_of_frequency": 4.4, "cubic_forces_at_classical_thermal_displacements_percent_of_harmonic": 14, "four_phonon_percent_of_heat_carrying_phonons_scattering": 18, "tunnelling_percent_of_conductivity": 52}, "ground_state": {"method": "r²SCAN", "program": "dft", "energy_above_hull_meV_per_atom": 0, "magnetic_order": "none"}, "notes_on_the_results": {"notes": ["The isotopes' scattering is by Tamura's formula, with each atom's density of modes from our own sum over 9,523 wavevectors, in place of phono3py's widths.", "The four-phonon rates are our own sum of the golden rule. Beside the quartic constants, their amplitude has the cubic ones in second order, which cancel much of the quartic term where stiff bonds swing.", "Resonances, which the three-phonon rates already count, are subtracted from the four-phonon ones, and a rate that then falls below zero is set to zero.", "The conductivity along c may not be converged, since the mesh of phonons has no more wavevectors along c than the coarser one that checks it.", "The conductivity would be 14% higher without four-phonon scattering, and unchanged in the relaxation-time approximation.", "Our own correction for the longest sound waves, which phono3py's mesh samples poorly, gives 4% of the conductivity.", "Tunnelling isn't calculated again for the mean values without four-phonon scattering, with one isotope of each element and in grains, but is held at 0.54 W/(m K).", "By the fitted force constants, the lowest optical mode at Γ is 44 cm⁻¹, moving the atoms mostly perpendicular to c, with 57% of its kinetic energy on Sr and 33% on O (21% on O4); and the lowest mode of the waves that double the cell, at q = (0, 1/2, 1), is 22 cm⁻¹, with 43% of its kinetic energy on O (20% on O4 and 12% on O2) and 38% on Sr. Under 40 cm⁻¹ the fit can be off by tens of cm⁻¹, and can hide a weak instability.", "At 300 K its phonons are strongly damped. Heat then also shifts their frequencies, which is left out, and can change the value by a third or more.", "A separate calculation of its harmonic spectrum, by frozen waves, found no imaginary mode at its own wavevectors."]}, "run_times": {"this_property": ["Drawing of randomly displaced supercells: 3 s on 4 vCPUs (AMD EPYC).", "r²SCAN single point, 52 runs: from 13 s (105 atoms, 2 k-points) to 59 s (175 atoms, 4 k-points) on 16 vCPUs, summing to 24 min.", "r²SCAN DFPT permittivity and Born charges with their ground state (35 atoms, 16 k-points, further k-points of its own for the field's response): 38 s on 16 vCPUs (AMD EPYC).", "phono3py and our own script, phonon Boltzmann transport with three-phonon scattering and randomly sampled four-phonon processes, after a fit of force constants to given forces (35 atoms, 225 three-phonon q-points): 17 min on 16 vCPUs (AMD EPYC).", "Together these used 11 vCPU-hours."]}}